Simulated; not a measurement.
{"formula": "K4Pm3AcO8", "space_group": "R-3m", "property": "effective masses", "method": {"name": "r²SCAN without spin–orbit coupling or phonons, as the bare bands' conductivity masses, averaged over each edge's carriers at 300 K", "program": "Our DFT code and BoltzTraP2 26.3.1", "known_error": "We have no test with 4f electrons in the core, and in our tests against HSE06 with spin–orbit coupling, r²SCAN's mean masses were 8% off for the electrons of 12 semiconductors and 13% off for the holes of nine, which were mostly too light."}, "notes": ["A carrier's mass is the harmonic mean over directions.", "The distance to the next band is the least at one k-point, among the states within 0.1 eV of the edge.", "Spin–orbit coupling on its heavy atoms can change the masses markedly.", "Real 4f levels, which are left out, can lie within the gap, and then take the place of a band edge.", "The calculated cell is nearly 4 copies of a smaller one. That folds the bands, so the next band can be the same one, brought from another wavevector.", "The remaining notes are on the crystal's structure and ground state.", "Pm is calculated as trivalent, with its 4f electrons held in the core, so their moment and levels are left out. Its PAW file is pslibrary's, regenerated with an added f projector that was set by agreement with VASP.", "The gap in r²SCAN is usually too narrow, but the 4f levels that are left out, above all Pr's and Tb's, can really lie inside a wide gap, and make the real one narrower still.", "With spin–orbit coupling a gap in r²SCAN is usually too narrow, so it needn't be nearer the real one than the gap without.", "The ground state's values with spin–orbit coupling are our DFT code's without it, plus the changes that VASP finds in r²SCAN, since our DFT code can't add it with our PAW files that hold 4f electrons in the core."], "caution": "The crystal's structure or ground state is in some doubt; see the notes after the results.", "values": {"electron_mass_mₑ": 0.74, "electron_masses_by_direction_mₑ": {"in the ab plane": 0.76, "along c": 0.7}, "electron_density_of_states_mass_mₑ": 1.5, "effective_density_of_conduction_states_at_300_K_per_cm3": 4.5e+19, "distance_to_the_next_conduction_band_eV": 0.0, "hole_mass_mₑ": 1.7, "hole_masses_by_direction_mₑ": {"in the ab plane": 1.2, "along c": 4.8}, "hole_density_of_states_mass_mₑ": 3.1, "effective_density_of_valence_states_at_300_K_per_cm3": 1.4e+20, "distance_to_the_next_valence_band_eV": 0.0}, "structure": {"cell": {"a": 7.315, "c": 18.715}, "sites": [["K", "3a", 0, 0, 0], ["K", "9e", 0.5, 0, 0], ["Pm", "9d", 0.5, 0, 0.5], ["Ac", "3b", 0, 0, 0.5], ["O", "6c", 0, 0, 0.2307], ["O", "18h", 0.1605, 0.8395, 0.1022]], "relaxed_in": "r²SCAN", "starting_structure": "a calculated one from the Alexandria database"}, "ground_state": {"method": "r²SCAN", "program": "our DFT code", "energy_above_hull_meV_per_atom": 13, "magnetic_order_without_4f_moments": "none"}, "notes_on_the_results": {"notes": ["Two bands meet at the conduction bottom, to within 5 meV.", "Two bands meet at the valence top, to within 5 meV.", "The remaining notes are on the crystal's structure and ground state.", "The ground state's band edges weren't searched for again with spin–orbit coupling, so its gap with that may be too wide."]}, "run_times": {"this_property": ["Our DFT code, r²SCAN single point with band energies (16 atoms, 50 k-points, bands at 32 k-points): 26 s on 4 vCPUs (Intel Xeon).", "Our DFT code, r²SCAN single point with band energies, 4 runs (16 atoms, 50 k-points): from 27 s (bands at 151 k-points) to 46 s (bands at 320 k-points) on 16 vCPUs (Intel Xeon), summing to 2.4 min.", "BoltzTraP2, band interpolation and Boltzmann transport (16 atoms, 10 bands, 335 irreducible k-points): 5 s on 4 vCPUs (AMD EPYC).", "Together these used 40 vCPU-minutes."]}}